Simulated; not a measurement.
{"formula": "PbFeO(BO3)", "space_group": "Pnma", "property": "the elastic constants, and the bulk, shear and Young's moduli, in a hybrid", "method": {"name": "small strains in a hybrid, starting from the crystal as relaxed in r²SCAN0", "program": "dft", "run_in": "r²SCAN0", "as_run": ["The DFT code strained the relaxed crystal in r²SCAN0. Its stresses aren't corrected for its coarse k-mesh, since we make no such correction for a magnetic insulator."], "by_quantity": ["bulk modulus: r²SCAN0, Hill's mean"], "in_general": "The crystal is strained slightly along each independent direction, in the hybrid that relaxed it and its own magnetic order. Each cell's atoms are relaxed on a coarse k-mesh, and r²SCAN's change of stress on a fine one corrects for that, except in a magnetic or correlated insulator, or where a strain nearly closes r²SCAN's gap. The moduli are Hill's means at 0 K. The DFT code relaxes the crystal and each strained cell's atoms, and gives the stresses. Our own scripts combine them and fit the constants."}, "notes": ["The DFT code strained the relaxed crystal in r²SCAN0. Its stresses aren't corrected for its coarse k-mesh, since we make no such correction for a magnetic insulator."], "caution": "Some of these results are doubtful; see the notes after them.", "structure": {"cell": {"a": 7.171, "b": 5.961, "c": 8.183}, "sites": [["Pb", "4c", 0.0772, 0.25, 0.3595], ["Fe", "4a", 0, 0, 0], ["B", "4c", 0.2788, 0.25, 0.7673], ["O", "4c", 0.1757, 0.25, 0.9081], ["O", "4c", 0.4002, 0.25, 0.38], ["O", "8d", 0.1675, 0.5511, 0.1969]], "relaxed_in": "r²SCAN0", "starting_structure": "a measured one from the Crystallography Open Database"}, "values": {"bulk_modulus_in_GPa": 80, "shear_modulus_in_GPa": 43, "Young's_modulus_in_GPa": 109}, "notes_on_the_results": {"notes": ["Elastic constants in GPa (atoms relaxed under strains of about 1%, x along a and y in the plane of a and b): C₁₁ = 72.6, C₁₂ = 46.7, C₁₃ = 72.1, C₂₂ = 221, C₂₃ = 82.9, C₃₃ = 122, C₄₄ = 76.9, C₅₅ = 69.0, C₆₆ = 55.3.", "A polycrystal, by Hill's mean: bulk modulus 79.9 GPa, shear modulus 42.7 GPa, Young's modulus 109 GPa, Poisson's ratio 0.27. The crystal is so anisotropic that the mean is only a rough guide, since Reuss's and Voigt's bounds put the shear modulus between 30.9 and 54.5 GPa."]}, "run_times": {"this_calculation": ["r²SCAN0 relaxation in a fixed cell for the elastic constants, 7 runs (28 atoms, 16 k-points, spin-polarised): from 84 s (3 steps) to 6.0 min (5 steps) on 16 vCPUs, summing to 20 min."]}}